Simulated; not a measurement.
{"property": "hyperfine couplings of a paramagnetic defect, as ESR and ENDOR would see them", "host": "zinc-blende GaP", "formula": "GaP", "defect": "N on a site of P next to O on a site of P", "symbol": "N_P–O_P", "charge": 0, "spin_S": "1/2", "method": "Every coupling is calculated by DFT, and not measured, in the plane-wave PAW program VASP 6.6.1 (a patched build), with the tensors as in Szász, Hornos, Marsman and Gali (Phys. Rev. B 88, 075202). Each is under its method's name: the screened hybrid HSE06; DD-PBE0, an unscreened hybrid with a share of 1/ε∞ = 0.107 of exact exchange (with ε∞ from r²SCAN in our DFT code); the meta-GGA r²SCAN; or the GGA PBEsol. With less exact exchange a trapped carrier tends to spread further. The cell has 216 sites, on r²SCAN's lattice from our DFT code, with one mean-value k-point, a cutoff of 400 eV and the PAW files Ga_GW, N, O and P_GW. The starting structure and the spin came from an earlier search over sites, shapes and spins, in r²SCAN and HSE06 in our DFT code. HSE06 relaxed it at that spin, aiming at forces under 0.05 eV/Å. Each method was then made self-consistent at that one structure and spin, from HSE06's orbitals. To show the one k-point's error, which is probably smaller in the hybrids, PBEsol was also run on a 2×2×2 Monkhorst–Pack mesh. The contact term includes VASP's perturbative term for the core's polarisation at N and O, which VASP finds with a GGA's potential in every method. It leaves out the frozen core's polarisation at Ga and P. No quadrupole coupling is given for Ga, as the field gradient there depends too much on the PAW file or on spin–orbit coupling. The calculation is scalar-relativistic, with no spin–orbit coupling, and so has no g shift and no orbital term. It has no vibrations either. Nuclear spins, moments and abundances are from EasySpin's table, after Stone (IAEA INDC(NDS)-0658 and 0650).", "lab_check": "For nuclei other than transition-metal guests' own, the method passed its check against 73 measured couplings of 45 centres: HSE06's median error in a coupling's size was 7%, with 65 within 30%. DD-PBE0's was 7%, r²SCAN's 10% and PBEsol's 19%. HSE06's median error in 16 measured quadrupole couplings' sizes was 8%, and 58 of 71 centres had the point group of their source's model. Signs weren't checked, and many of the measured values were read from abstracts or from others' tables. Another 8 measured centres have no finished calculation.", "known_error": "In tests in HSE06 on a few centres, the largest coupling of the atom with the most spin changed by up to 7% in a cell twice as large (5 centres, in SiC, AlN, Si₃N₄ and HfO₂), by up to 3% with a higher cutoff and finer grids (9 centres), and by under 1% when relaxed further (10). In the first two of those tests, weaker couplings changed by up to 11% and 6%. All of those were at the Γ point. For five more centres in smaller cells of InGaZnO₄, In₂O₃ and ZnO, three of them at a mean-value point, the higher cutoff and finer grids changed none by over 4%. In narrower gaps the spin reaches further, and the errors are larger: for Se⁺ in Si, in PBEsol, 512 sites on a mesh changed the nearest Si's coupling by about 20%, and a weaker one by over a factor of two. Each PAW file was tested on a few small radicals or free ions, against all-electron X2C in PySCF in the same functional, with the coupling's operator by our own code. Each isotope below has VASP's error in a for the worst test with s-like spin, and for the worst with pure p or d spin, whose a comes from polarisation alone, where there was such a test. Those errors are percentages of the all-electron HSE06 value, and a positive one lies on the side away from zero. With p or d spin, much of r²SCAN's and PBEsol's difference from HSE06 in a is this error in the core's treatment, so b and the atoms' spins compare the functionals more fairly. The field gradients weren't tested in that way. Quadrupole couplings of B, Zn, Ga, Ge and In may be somewhat off. Searching 61 defects again, with three times the random moves, found a lower state at 7 of their 183 stable charges (4%).", "definitions": "Couplings are for H = S·A·I, with the state's whole spin S, and include the sign of the isotope's magnetic moment. The isotropic part a is the contact term. The axial part b is half of the dipolar principal value of largest size, so an axial tensor has a + 2b along its axis and a − b across it. At g = 2, 28.0 MHz splits a line by 1 mT. Vzz is the electric field gradient's principal value of largest size, and η is |Vxx − Vyy|/|Vzz|. In the methods other than HSE06, b and Vzz are from the principal values whose axes lie nearest to HSE06's. An atom's spin is the net spin, in electrons, of all the space that is nearer to it than to any other atom, so a vacancy's is shared among its neighbours. The parts by angular momentum are those within its PAW sphere, which misses much of a diffuse orbital and can take in some of a neighbour's. Places are in Å from the defect's middle. They and the axes are in the Cartesian frame of the primitive cell below. A small v is a vacancy.", "structure_in_HSE06": {"in_words": "One N lies on a 4-fold site of P, with 4 Ga at 2.02 to 2.05 Å. One O lies 0.56 Å from a 4-fold site of P, with 3 Ga at 1.98 to 2.00 Å. Those two atoms are 4.49 Å apart.", "atoms_as_element_x_y_z_spin": ["N -0.13 1.58 1.58 0.08", "O 0.13 -1.58 -1.58 0.07", "Ga -1.29 -2.56 -2.56 0.01", "Ga 1.10 -2.50 -0.10 0.02", "Ga 1.10 -0.10 -2.51 0.02", "Ga -1.34 2.73 2.73 0.02", "Ga 1.03 2.68 0.33 0.01", "Ga 1.03 0.33 2.68 0.01", "Ga -1.24 0.36 0.36 0.42"]}, "spin_on_all_atoms_by_element": {"HSE06": {"Ga": 0.59, "N": 0.08, "O": 0.07, "P": 0.26}, "DD-PBE0": {"Ga": 0.57, "N": 0.08, "O": 0.07, "P": 0.28}, "r²SCAN": {"Ga": 0.57, "N": 0.08, "O": 0.07, "P": 0.27}, "PBEsol": {"Ga": 0.56, "N": 0.07, "O": 0.07, "P": 0.3}, "PBEsol on the mesh": {"Ga": 0.56, "N": 0.07, "O": 0.07, "P": 0.29}}, "isotopes": {"¹⁷O": {"I": "5/2", "γ/2π_MHz/T": -5.774, "Q_barn": -0.0256, "natural_abundance_percent": 0.038, "tests_on_radicals": {"with s-like spin": {"all_electron_a_in_HSE06_MHz": -275, "VASP's_error_percent": {"HSE06": 3, "r²SCAN": 15, "PBEsol": 6}}, "with pure p spin": {"all_electron_a_in_HSE06_MHz": -58.8, "VASP's_error_percent": {"HSE06": 5, "r²SCAN": 69, "PBEsol": 19}}, "VASP's_error_in_b_in_HSE06_percent": 2}}, "¹⁴N": {"I": "1", "γ/2π_MHz/T": 3.078, "Q_barn": 0.02044, "natural_abundance_percent": 99.632, "tests_on_radicals": {"with s-like spin": {"all_electron_a_in_HSE06_MHz": 127, "VASP's_error_percent": {"HSE06": 2, "r²SCAN": 13, "PBEsol": 5}}, "with pure p spin": {"all_electron_a_in_HSE06_MHz": 26.2, "VASP's_error_percent": {"HSE06": 6, "r²SCAN": 67, "PBEsol": 22}}, "VASP's_error_in_b_in_HSE06_percent": 3}}, "⁶⁹Ga": {"I": "3/2", "γ/2π_MHz/T": 10.248, "Q_barn": 0.171, "natural_abundance_percent": 60.108, "tests_on_radicals": {"with s-like spin": {"all_electron_a_in_HSE06_MHz": 1783, "VASP's_error_percent": {"HSE06": 1, "r²SCAN": -4, "PBEsol": 1}}, "with pure p spin": {"all_electron_a_in_HSE06_MHz": -310, "VASP's_error_percent": {"HSE06": 6, "r²SCAN": 39, "PBEsol": 2}}, "VASP's_error_in_b_in_HSE06_percent": 3}}, "³¹P": {"I": "1/2", "γ/2π_MHz/T": 17.251, "natural_abundance_percent": 100.0, "tests_on_radicals": {"with s-like spin": {"all_electron_a_in_HSE06_MHz": 1159, "VASP's_error_percent": {"HSE06": 2, "r²SCAN": -4, "PBEsol": 3}}, "with pure p spin": {"all_electron_a_in_HSE06_MHz": 131, "VASP's_error_percent": {"HSE06": 14, "r²SCAN": -21, "PBEsol": 31}}, "VASP's_error_in_b_in_HSE06_percent": -1}}}, "about_the_shells": "No symmetry was imposed on the runs. The approximate point group has those of the crystal's operations that keep the nearby atoms within 0.07 Å (0.2 Å in a flexible network, if its bonds match), and the main spins and their couplings within 15%, in HSE06 or on a mesh if one was run. Spins and tensors are averaged over it, since the supercell and its k-point often have less symmetry than the defect. Where they split like nuclei by more than that, the group found is too low. A shell is the nuclei of one element that lie about as far from the defect's middle and whose principal values match within about 5% of the largest, by symmetry or by chance. Its values are their mean, and its place, neighbours and axis are those of one of them. Only the defect's own atoms, those with the most spin and the most strongly coupled are given, and none that lies nearly as close to the defect's image in the next cell. The values are for one frozen structure, whose spin can be gathered on fewer atoms than ESR finds. A real centre that hops or tunnels between like distortions shows their average, and one on another of the host's sites may differ.", "approximate_point_group": "Cs", "shells": [{"nucleus": "¹⁷O", "count": 1, "role": "the defect's own", "place_Å": "0.14 -1.58 -1.58", "from_the_nearest_atom_with_the_most_spin_Å": 3.08, "neighbours": "3 Ga at 1.98 to 2.00 Å", "spin_on_each_atom": {"HSE06": 0.072, "DD-PBE0": 0.072, "r²SCAN": 0.073, "PBEsol": 0.073, "PBEsol on the mesh": 0.075}, "spin_in_its_sphere_in_HSE06": {"s": 0.01, "p": 0.026}, "isotropic_a_MHz": {"HSE06": -91.4, "DD-PBE0": -95.0, "r²SCAN": -93.3, "PBEsol": -102, "PBEsol on the mesh": -102}, "core's_part_of_a_in_HSE06_MHz": 2.8, "axial_b_MHz": {"HSE06": -5.67, "DD-PBE0": -5.52, "r²SCAN": -6.11, "PBEsol": -5.04, "PBEsol on the mesh": -5.46}, "principal_values_in_HSE06_MHz": [-103, -85.8, -85.6], "axis_of_b_in_HSE06": "-0.35 0.66 0.66", "quadrupole_coupling_eQVzz/h_MHz": {"HSE06": 7.02, "DD-PBE0": 6.75, "r²SCAN": 6.77, "PBEsol": 6.4, "PBEsol on the mesh": 6.39}, "η_in_HSE06": 0.0}, {"nucleus": "¹⁴N", "count": 1, "role": "the defect's own", "place_Å": "-0.14 1.58 1.58", "from_the_nearest_atom_with_the_most_spin_Å": 2.05, "neighbours": "4 Ga at 2.02 to 2.05 Å", "spin_on_each_atom": {"HSE06": 0.08, "DD-PBE0": 0.077, "r²SCAN": 0.08, "PBEsol": 0.071, "PBEsol on the mesh": 0.072}, "spin_in_its_sphere_in_HSE06": {"s": 0.012, "p": 0.045}, "isotropic_a_MHz": {"HSE06": 37.6, "DD-PBE0": 36.5, "r²SCAN": 38.4, "PBEsol": 33.6, "PBEsol on the mesh": 33.0}, "core's_part_of_a_in_HSE06_MHz": -2.72, "axial_b_MHz": {"HSE06": 3.22, "DD-PBE0": 3.07, "r²SCAN": 3.21, "PBEsol": 2.67, "PBEsol on the mesh": 2.79}, "principal_values_in_HSE06_MHz": [44.0, 34.4, 34.3], "axis_of_b_in_HSE06": "0.20 0.69 0.69", "quadrupole_coupling_eQVzz/h_MHz": {"HSE06": -0.37, "DD-PBE0": -0.34, "r²SCAN": -0.35, "PBEsol": -0.29, "PBEsol on the mesh": -0.27}, "η_in_HSE06": 0.06}, {"nucleus": "⁶⁹Ga", "count": 1, "role": "the one with the most spin in HSE06", "place_Å": "-1.24 0.36 0.36", "neighbours": "1 N at 2.05 Å and 2 P at 2.43 Å", "spin_on_each_atom": {"HSE06": 0.421, "DD-PBE0": 0.389, "r²SCAN": 0.41, "PBEsol": 0.349, "PBEsol on the mesh": 0.35}, "spin_in_its_sphere_in_HSE06": {"s": 0.147, "p": 0.18, "d": 0.005}, "isotropic_a_MHz": {"HSE06": 2344, "DD-PBE0": 2147, "r²SCAN": 2251, "PBEsol": 1852, "PBEsol on the mesh": 1861}, "axial_b_MHz": {"HSE06": 77.0, "DD-PBE0": 71.0, "r²SCAN": 77.7, "PBEsol": 63.1, "PBEsol on the mesh": 63.3}, "principal_values_in_HSE06_MHz": [2498, 2271, 2263], "axis_of_b_in_HSE06": "0.70 -0.50 -0.50"}, {"nucleus": "³¹P", "count": 2, "place_Å": "-2.80 -1.14 1.47", "from_the_nearest_atom_with_the_most_spin_Å": 2.43, "neighbours": "4 Ga at 2.35 to 2.43 Å", "spin_on_each_atom": {"HSE06": 0.07, "DD-PBE0": 0.07, "r²SCAN": 0.071, "PBEsol": 0.066, "PBEsol on the mesh": 0.067}, "spin_in_its_sphere_in_HSE06": {"s": 0.007, "p": 0.03, "d": 0.003}, "isotropic_a_MHz": {"HSE06": 145, "DD-PBE0": 132, "r²SCAN": 149, "PBEsol": 113, "PBEsol on the mesh": 116}, "axial_b_MHz": {"HSE06": 20.6, "DD-PBE0": 20.7, "r²SCAN": 20.7, "PBEsol": 19.4, "PBEsol on the mesh": 19.3}, "principal_values_in_HSE06_MHz": [186, 126, 123], "axis_of_b_in_HSE06": "0.68 0.48 -0.55"}, {"nucleus": "⁶⁹Ga", "count": 1, "place_Å": "-1.34 2.73 2.73", "from_the_nearest_atom_with_the_most_spin_Å": 3.35, "neighbours": "1 N at 2.02 Å and 3 P at 2.38 to 2.40 Å", "spin_on_each_atom": {"HSE06": 0.017, "DD-PBE0": 0.017, "r²SCAN": 0.016, "PBEsol": 0.018, "PBEsol on the mesh": 0.017}, "spin_in_its_sphere_in_HSE06": {"s": 0.006, "p": 0.01, "d": 0.003}, "isotropic_a_MHz": {"HSE06": 95.1, "DD-PBE0": 105, "r²SCAN": 102, "PBEsol": 109, "PBEsol on the mesh": 97.4}, "axial_b_MHz": {"HSE06": 4.8, "DD-PBE0": 4.75, "r²SCAN": 4.95, "PBEsol": 4.42, "PBEsol on the mesh": 4.35}, "principal_values_in_HSE06_MHz": [105, 91.0, 89.7], "axis_of_b_in_HSE06": "0.84 -0.38 -0.38"}, {"nucleus": "⁶⁹Ga", "count": 2, "place_Å": "-4.22 2.85 0.13", "from_the_nearest_atom_with_the_most_spin_Å": 3.89, "neighbours": "4 P at 2.36 Å", "spin_on_each_atom": {"HSE06": 0.019, "DD-PBE0": 0.019, "r²SCAN": 0.019, "PBEsol": 0.019, "PBEsol on the mesh": 0.019}, "spin_in_its_sphere_in_HSE06": {"s": 0.005, "p": 0.008, "d": 0.004}, "isotropic_a_MHz": {"HSE06": 78.2, "DD-PBE0": 77.6, "r²SCAN": 77.9, "PBEsol": 74.5, "PBEsol on the mesh": 77.6}, "axial_b_MHz": {"HSE06": 4.6, "DD-PBE0": 4.42, "r²SCAN": 4.75, "PBEsol": 4.12, "PBEsol on the mesh": 4.15}, "principal_values_in_HSE06_MHz": [87.4, 74.5, 72.8], "axis_of_b_in_HSE06": "-0.36 0.47 0.81"}, {"nucleus": "³¹P", "count": 2, "place_Å": "-5.59 -1.23 4.21", "from_the_nearest_atom_with_the_most_spin_Å": 6.02, "neighbours": "4 Ga at 2.36 Å", "spin_on_each_atom": {"HSE06": 0.015, "DD-PBE0": 0.015, "r²SCAN": 0.016, "PBEsol": 0.016, "PBEsol on the mesh": 0.016}, "spin_in_its_sphere_in_HSE06": {"s": 0.002, "p": 0.007}, "isotropic_a_MHz": {"HSE06": 38.2, "DD-PBE0": 38.7, "r²SCAN": 42.6, "PBEsol": 40.8, "PBEsol on the mesh": 42.5}, "axial_b_MHz": {"HSE06": 4.85, "DD-PBE0": 5.1, "r²SCAN": 5.24, "PBEsol": 5.2, "PBEsol on the mesh": 5.15}, "principal_values_in_HSE06_MHz": [47.9, 33.8, 33.0], "axis_of_b_in_HSE06": "-0.61 -0.50 0.62"}, {"nucleus": "³¹P", "count": 1, "place_Å": "-0.14 4.18 4.18", "from_the_nearest_atom_with_the_most_spin_Å": 5.51, "neighbours": "4 Ga at 2.35 to 2.38 Å", "spin_on_each_atom": {"HSE06": 0.013, "DD-PBE0": 0.014, "r²SCAN": 0.015, "PBEsol": 0.015, "PBEsol on the mesh": 0.015}, "spin_in_its_sphere_in_HSE06": {"s": 0.002, "p": 0.006}, "isotropic_a_MHz": {"HSE06": 39.2, "DD-PBE0": 42.2, "r²SCAN": 43.9, "PBEsol": 47.5, "PBEsol on the mesh": 41.9}, "axial_b_MHz": {"HSE06": 4.09, "DD-PBE0": 4.27, "r²SCAN": 4.33, "PBEsol": 4.2, "PBEsol on the mesh": 4.6}, "principal_values_in_HSE06_MHz": [47.3, 35.4, 34.7], "axis_of_b_in_HSE06": "0.53 0.60 0.60"}], "agreement_between_methods": {"about": "Each is against HSE06. The overlap is 1 − Σ|s − s′|/Σ(|s| + |s′|) over all atoms, and is 1 where their spins are the same. The counts and the mean are over the shells above that have a principal value of 5 MHz or more in HSE06, and the mean is of the changes' sizes, in the principal value whose axis lies nearest to that of HSE06's largest.", "DD-PBE0": {"overlap_of_the_atoms'_spins": 0.96, "shells_with_the_same_sign_of_a": "8 of 8", "same_strongest_shell": true, "mean_change_in_the_largest_principal_value_percent": 5}, "r²SCAN": {"overlap_of_the_atoms'_spins": 0.98, "shells_with_the_same_sign_of_a": "8 of 8", "same_strongest_shell": true, "mean_change_in_the_largest_principal_value_percent": 5}, "PBEsol": {"overlap_of_the_atoms'_spins": 0.91, "shells_with_the_same_sign_of_a": "8 of 8", "same_strongest_shell": true, "mean_change_in_the_largest_principal_value_percent": 13}}, "host_crystal": {"space_group": "F-43m", "primitive_cell_Å": ["2.7260 -2.7260 0.0000", "-2.7260 0.0000 -2.7260", "2.7260 2.7260 0.0000"], "supercell_matrix": [[-3, -6, -3], [-3, 0, 3], [-3, 0, -3]], "nearest_image_Å": 16.4}, "run_times": ["a rough start in PBEsol or PBEsol+U, an HSE06 relaxation, and the couplings in HSE06 and then in the three other methods, and in PBEsol on a mesh, in VASP (216 atoms): 10,482 s on 32 vCPUs (AMD EPYC)."]}